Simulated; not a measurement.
{"formula": "Hf2FeAl3", "space_group": "P6_3/mmc", "property": "Bader charges", "method": {"name": "r²SCAN, with Bader's analysis of the density", "program": "our DFT code", "known_error": "In our tests on over 100 crystals, our DFT code's and VASP's mean charges of an element differed by 0.01 e in the median, and by about 0.3 e at most, in perchlorates, where our DFT code's match a calculation with all the electrons."}, "notes": ["A Bader charge is not an oxidation state: in a salt it's usually smaller, and in an alloy it also counts how the atoms share the space.", "Our own script averages the atoms' charges, and gives any maximum of the density on a bond between two like atoms of a non-metal or metalloid to those atoms.", "Electrons between the atoms, as in an electride, count as an atom's unless the density has a maximum there.", "The values leave out spin–orbit coupling.", "The remaining notes are on the crystal's structure and ground state.", "r²SCAN can give a metal moments that are too large, or that the real one lacks, and can choose the wrong order."], "caution": "The crystal's structure or ground state is in some doubt; see the notes after the results.", "values": {"mean_charges_e": {"Hf": 1.07, "Fe": -1.83, "Al": -0.1}, "mean_basin_volumes_Å3": {"Hf": 16.5, "Fe": 20.7, "Al": 15.0}}, "structure": {"cell": {"a": 5.204, "c": 8.403}, "sites": [["Hf", "4f", "1/3", "2/3", 0.059], ["Fe", "2a", 0, 0, 0], ["Al", "6h", 0.8332, 0.6664, 0.25]], "relaxed_in": "r²SCAN", "starting_structure": "a calculated one from the Alexandria database"}, "ground_state": {"method": "r²SCAN", "program": "our DFT code", "energy_above_hull_meV_per_atom": 0, "magnetic_order": "antiferromagnetic"}, "notes_on_the_results": {"notes": ["The remaining notes are on the crystal's structure and ground state.", "A non-collinear magnetic order, of which none was calculated, is likely to be lower.", "In its magnetic order, a distortion shifts atoms by up to 0.01 Å, which is averaged out in the structure that is given."]}, "run_times": {"this_property": ["Our DFT code, r²SCAN single point with Bader charges (24 atoms, 224 k-points, spin-polarised): 1.7 min on 16 vCPUs (AMD EPYC)."]}}